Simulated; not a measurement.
{"formula": "LaPtGe", "space_group": "Imm2", "property": "plasma frequency and Fermi velocity", "method": {"name": "r²SCAN", "program": "The DFT code and BoltzTraP2 26.3.1", "known_error": "In our tests on 28 metals, its plasma frequencies missed the measured ones by 13% in the median and were mostly too high, most of all in the magnets Fe and FeSn, at 1.7 and 2.6 times the measured."}, "notes": ["BoltzTraP2 interpolated the bands from 662 irreducible k-points. The sums over the Fermi surface are at 300 K, without spin–orbit coupling. The plasma frequency is Drude's, unscreened. All electrons are taken to have one mean free path λ, which isn't calculated. Correlations that make electrons heavier are left out."], "caution": "The crystal's structure or ground state is in some doubt; see the notes after the results.", "structure": {"cell": {"a": 4.522, "b": 7.508, "c": 7.692}, "sites": [["La", "2a", 0, 0, 0], ["La", "2b", 0, 0.5, 0.073], ["Pt", "4d", 0, 0.2187, 0.3663], ["Ge", "4d", 0, 0.3069, 0.7015]], "relaxed_in": "r²SCAN", "starting_structure": "a calculated one from the Alexandria database"}, "values": {"plasma_frequency_eV": 2.84, "rms_fermi_velocity_1e5_m_per_s": 4.29, "resistivity_times_mean_free_path_1e-16_ohm_m2": 30.3, "lowest_plasma_frequency_eV": 2.36, "highest_plasma_frequency_eV": 3.11, "resistivity_times_mean_free_path_along_best_axis_1e-16_ohm_m2": 26.6, "resistivity_times_mean_free_path_along_worst_axis_1e-16_ohm_m2": 37.0}, "ground_state": {"method": "r²SCAN", "program": "dft", "energy_above_hull_meV_per_atom": 24, "magnetic_order": "none"}, "notes_on_the_results": {"notes": ["The plasma frequency is 3.11 eV along a, 3.00 along c and 2.36 along b, with a root mean square of 2.84. On their own k-mesh, these sums have 0.37 states per eV and atom at the Fermi level.", "The resistivity times λ is 26.6 × 10⁻¹⁶ Ω m² along a, 29.1 along c and 37.0 along b, with a harmonic mean of 30.3.", "The remaining notes are on the crystal's structure and ground state.", "The crystal lies 24 meV per atom above another structure of this formula, one from the Materials Project in space group I4_1md."]}, "run_times": {"this_property": ["r²SCAN single point with band energies (6 atoms, 360 k-points, bands at 110 k-points): 24 s on 4 vCPUs (AMD EPYC).", "r²SCAN single point with band energies, 4 runs (6 atoms, 360 k-points): from 13 s (bands at 317 k-points) to 24 s (bands at 320 k-points) on 16 vCPUs (AMD EPYC), summing to 72 s.", "BoltzTraP2, band interpolation and Boltzmann transport, 3 runs (6 atoms, 4 bands): from 5 s (110 irreducible k-points) to 8 s (662 irreducible k-points) on 4 vCPUs (AMD EPYC), summing to 19 s.", "Together these used 22 vCPU-minutes."]}}